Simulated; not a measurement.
{"formula": "CaNi2O4", "space_group": "I4_1/amd", "property": "electric field gradients and quadrupole couplings", "method": {"name": "r²SCAN+U (U = 2.4 eV on Ni)", "program": "our DFT code", "known_error": "In our tests on 74 crystals, none a known magnet or with a U, 83 quadrupole couplings lay typically 10% from the measured ones, but small ones can be far off, and in four salts with nearly degenerate d orbitals Fe's Mössbauer splittings were mostly 1.6 to 3 times too large."}, "notes": ["The gradients are for atoms at rest. Vzz is the tensor's principal value of largest size. A coupling is the size of eQVzz/h, for the isotope's tabulated quadrupole moment Q (Stone, IAEA, INDC(NDS)-0833, 2021).", "The gradient at Ni is less sure than the known error says. In our repeats of gradients over 0.3 × 10²¹ V/m² that passed our other checks, our DFT code's and VASP's sizes differed by over a quarter at 17 of 48 sites of Ni and 12 of 44 of Ir, against 4% of all others.", "The gradients are those of the magnetic state, whose order, uneven filling of the orbitals or slight distortion can give a site a gradient or an asymmetry that the structure's symmetry forbids. Where it makes a site's atoms differ, the largest is given. An NQR line leaves out the hyperfine field of that order, which would split it.", "The remaining notes are on the crystal's structure and ground state.", "In our tests on oxides, the gap in r²SCAN with a U missed measured ones by 0.5 eV on average, and was about as often too wide as too narrow.", "r²SCAN+U can choose the wrong magnetic order, or give one to a crystal that really has none."], "caution": "Some of these results are doubtful; see the notes after them.", "values": {"sites": {"Ca": {"Vzz_1e21_V_per_m2": -4.25, "asymmetry": 0.0, "isotope": "43Ca", "quadrupole_coupling_size_MHz": 4.19, "highest_NQR_line_MHz": 0.898}, "Ni": {"Vzz_1e21_V_per_m2": -1.37, "asymmetry": 0.91, "isotope": "61Ni", "quadrupole_coupling_size_MHz": 5.36, "highest_NQR_line_MHz": 3.03}, "O": {"Vzz_1e21_V_per_m2": -9.06, "asymmetry": 0.13, "Vzz_axis": "at 78° to its shortest bond (to Ni)", "isotope": "17O", "quadrupole_coupling_size_MHz": 5.61, "highest_NQR_line_MHz": 1.68}}}, "structure": {"origin_choice": 2, "cell": {"a": 5.696, "c": 9.745}, "sites": [["Ca", "4a", 0, 0.75, 0.125], ["Ni", "8d", 0, 0, 0.5], ["O", "16h", 0, 0.0328, 0.2747]], "relaxed_in": "r²SCAN+U (U = 2.4 eV on Ni)", "starting_structure": "a calculated one from the Materials Project"}, "ground_state": {"method": "r²SCAN+U", "program": "our DFT code", "energy_above_hull_meV_per_atom": 99, "magnetic_order": "ferromagnetic"}, "notes_on_the_results": {"notes": ["Among the atoms of O, Vzz lies along 4 different directions.", "By Löwdin's projections, O's p orbital along the axis of Vzz holds 1.80 electrons, and the two across it 1.61 each on average. These counts move charge from anions to cations, so they compare only between sites with like neighbours, and to about 0.03 electron. In our tests an imbalance of under 0.2 electron followed the gradient poorly.", "Where the asymmetry is near 1, Vzz's sign and axis say little.", "The remaining notes are on the crystal's structure and ground state.", "Another structure of this formula, one from the Materials Project in space group Pnma, lies 90 meV per atom below the crystal.", "The gap depends on the magnetic order: on the k-points of the final runs in r²SCAN+U, an order with opposed spins at +3.0 meV per Ni has a gap about 0.4 eV wider than the given order's.", "The electrons with a U may settle in several states, and this is the lowest that a search found in this cell."]}, "run_times": {"this_property": ["Our DFT code, r²SCAN+U single point with electric field gradients (14 atoms, 256 k-points, spin-polarised): 38 s on 4 vCPUs (AMD EPYC).", "Our DFT code, r²SCAN+U single point (14 atoms, 256 k-points, spin-polarised): 40 s on 4 vCPUs (AMD EPYC).", "Together these used 5.2 vCPU-minutes."]}}